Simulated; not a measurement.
{"formula": "NiRuZnGe", "space_group": "Pmmm", "property": "band gap", "method": {"name": "HSE06, without phonons or spin–orbit coupling", "program": "dft", "known_error": "In our tests HSE06 closed several narrow gaps, of up to 0.3 eV, and an optical one of 0.75 eV. A zero can also be false where the real crystal has a lower symmetry."}, "values": {"band_gap_eV": 0.0}, "structure": {"cell": {"a": 3.046, "b": 4.038, "c": 4.131}, "sites": [["Ni", "1a", 0, 0, 0], ["Ru", "1g", 0, 0.5, 0.5], ["Zn", "1f", 0.5, 0.5, 0], ["Ge", "1d", 0.5, 0, 0.5]], "relaxed_in": "r²SCAN", "starting_structure": "a calculated one from the Alexandria database"}, "ground_state": {"method": "r²SCAN", "program": "dft", "energy_above_hull_meV_per_atom": 72, "band_gap_eV": 0.0, "magnetic_order": "none"}, "run_times": {"this_property": ["HSE06 single point with band energies (4 atoms, 441 k-points, bands at 8 k-points): 17 s on 16 vCPUs (Intel Xeon)."]}}